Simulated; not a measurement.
{"formula": "C14H11BrClNO", "space_group": "P-1", "property": "refractive index and optical absorption", "method": {"name": "r²SCAN+rVV10 by independent particles, moved to HSE06's gap, without excitons, local fields, phonons or spin–orbit coupling", "program": "dft", "known_error": "In our tests on three crystals of molecules or rare-gas atoms the refractive index was 6 to 9% too high, partly because their relaxed cells are denser than the measured ones."}, "notes": ["Local fields, which are strong in a molecule or a molecular ion, would lower the index most along its bonds, and can halve the birefringence, though they hardly changed a carbonate's.", "The onsets rest on HSE06's gap, which is too narrow in such crystals, and leave out excitons, which lower a real edge and so take back much of that error, or reverse it. In our two tests, that gap lay 0.3 and 0.4 eV above the measured edge of absorption.", "The remaining notes are on the crystal's structure and ground state.", "In a crystal of molecules, the gap in r²SCAN+rVV10 was typically 35 to 45% narrower than by G₀W₀ in our tests."], "structure": {"cell": {"a": 7.953, "b": 8.452, "c": 11.2, "alpha": 74.21, "beta": 71.5, "gamma": 63.47}, "sites": [["C", "2i", -0.0068, 0.3075, 0.4311], ["C", "2i", 0.0506, 0.7019, 0.7702], ["C", "2i", 0.0785, 0.1215, 0.2354], ["C", "2i", 0.0902, 0.6097, 0.6723], ["C", "2i", 0.1251, 0.1288, 0.4363], ["C", "2i", 0.1714, 0.0328, 0.3363], ["C", "2i", 0.2136, 0.043, 0.5437], ["C", "2i", 0.2448, 0.5, 0.0576], ["C", "2i", 0.3498, 0.4836, 0.2522], ["C", "2i", 0.3553, 0.398, 0.1596], ["C", "2i", 0.4266, 0.8809, 0.7432], ["C", "2i", 0.4358, 0.7951, 0.6491], ["C", "2i", 0.4514, 0.3886, 0.3466], ["C", "2i", 0.4691, 0.2149, 0.1637], ["H", "2i", 0.0413, 0.6209, 0.4917], ["H", "2i", 0.1194, 0.6362, 0.8495], ["H", "2i", 0.0971, 0.5877, 0.097], ["H", "2i", 0.1645, 0.1216, 0.6203], ["H", "2i", 0.2401, 0.4089, 1.0069], ["H", "2i", 0.2661, 0.6264, 0.2501], ["H", "2i", 0.3128, 0.5854, -0.0122], ["H", "2i", 0.3453, 0.8318, 0.4199], ["H", "2i", 0.343, 0.0232, 0.7427], ["H", "2i", 0.4455, 0.4557, 0.4187], ["H", "2i", 0.4743, 0.1455, 0.0932], ["O", "2i", 0.2976, 0.8644, 0.338], ["N", "2i", 0.3433, 0.8814, 0.5478], ["Br", "2i", 0.1344, 0.9971, 0.1013], ["Cl", "2i", 0.2462, 0.3854, 0.6846]], "relaxed_in": "r²SCAN+rVV10", "starting_structure": "a measured one from the Crystallography Open Database"}, "values": {"refractive_index_at_long_wavelengths": 1.9, "electronic_permittivity": 3.69, "refractive_index_at_589_nm": 2.04, "refractive_index_at_589_nm_by_polarisation": {"at 36° from a": 1.59, "at 35° from b": 2.01, "at 44° from c": 2.53}, "birefringence_at_long_wavelengths": 0.675, "birefringence_at_589_nm": 0.94, "abbe_number": 5.8, "onset_of_direct_absorption_at_1_per_μm_eV": 2.93, "onset_above_band_gap_eV": 0.0, "onset_of_direct_absorption_at_10_per_μm_eV": 2.93, "direct_absorption_at_589_nm_per_μm": 0, "efficiency_of_an_ideal_solar_cell_0.5_μm_thick_by_direct_absorption_percent": 5.5}, "ground_state": {"method": "r²SCAN+rVV10", "program": "dft", "energy_above_hull_meV_per_atom": 256, "magnetic_order": "none"}, "notes_on_the_results": {"notes": ["Every transition is moved up by 0.65 eV, which makes the least direct gap 2.93 eV, as in HSE06. That is also its band gap, to within 0.02 eV.", "The transition across r²SCAN+rVV10's least direct gap, at Γ, is allowed: its Kane energy 2|p|²/m is 1.69 eV, as a mean over polarisations.", "Some polarisation reaches 1 per μm at 2.93 eV, and at 3.41 eV all of them do, a spread of 0.48 eV. The first polarisation lies at 37° from c and the last at 56° from b, 67° apart.", "Up to 10 eV, the mean ε₂, smoothed by 0.1 eV, has 6 peaks, of which the lowest in energy and the most prominent are 5.0 at 3.1 eV, 3.1 at 3.6 eV, 2.7 at 5.4 eV and 3.3 at 6.2 eV.", "The mean indices, the absorption, its onsets and the efficiency are from n and k averaged over the three principal polarisations, whose permittivities are the eigenvalues of the complex tensor. The electronic permittivity is the mean of those eigenvalues in the static limit, and so needn't be the mean index squared.", "Sunlight (AM1.5G) offers 2.3 mA/cm² above the band gap of 2.92 eV, of which a film 500 nm thick on a mirror, with no reflection at its front, absorbs 2.3. With only the radiative loss of a perfect absorber with that gap, a film's efficiency would be 5.5%.", "The remaining notes are on the crystal's structure and ground state.", "Its volume ends 7% smaller than in the measured structure from which it began. The calculation leaves out thermal and zero-point expansion."]}, "run_times": {"this_property": ["HSE06 single point with band energies (58 atoms, 18 k-points, bands at 7 k-points): 50 s on 32 vCPUs (Intel Xeon).", "r²SCAN+rVV10 single point with independent-particle optics (58 atoms, 32 k-points, 240 bands, k·p interpolation between the k-points): 44 s on 16 vCPUs (AMD EPYC).", "r²SCAN+rVV10 single point with independent-particle optics (58 atoms, 32 k-points, 1 k-point for the optics, 77 empty bands): 24 s on 16 vCPUs (AMD EPYC).", "Together these used 45 vCPU-minutes."]}}